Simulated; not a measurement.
{"material": "amorphous SiO₂/largely crystalline HfO₂ with an oxide layer of 50% Dy and 50% Gd", "family": "dipole layers between amorphous silica and largely crystalline hafnia", "design": {"dopant": "Dy", "codopant": "Gd", "share": 50}, "added_cations_1e14_per_cm2": {"Dy": 3.63, "Gd": 3.63}, "method": "Learned potentials made this structure. NEP89 quenched the two films, and PET-MAD relaxed them, and then, with every mass set to 25 u, melted the middle of the stack at 5000 K, held it at 3200 K for 4.5 ps, cooled it to 1400 K in 9 ps and then to 100 K, and relaxed it. r²SCAN in VASP at 420 eV (PAW, Γ point, dipole correction) then relaxed it for up to 12 steps, towards 0.12 eV/Å. Atoms tagged 0 stayed where the potentials put them, and those tagged 2 moved as one body. A threshold shift is the vacuum step of a blank, which is the same stack with a layer of HfO₂, less this stack's. The learned potential is poor for open 4f shells, so it melted Y in place of Dy, and only the DFT relaxation tells the two apart. There Dy is trivalent, with its 4f electrons held in the core, so their levels are left out of the gap. The learned potential is poor for open 4f shells, so it melted Y in place of Gd, and only the DFT relaxation tells the two apart. There Gd is trivalent, with its 4f electrons held in the core, so their levels are left out of the gap. Our DFT code has no PAW file of Eu, Gd or Yb with 4f in the core, so VASP calculated these cells. The undoped ones are our DFT code's.", "check_against_measurements": "This method missed its check: for six elements, differences between mean shifts were 0.32 V off, where 0.25 was allowed and predicting no change gives 0.44. That supports a large change's direction, and not its size. The other quantities are unchecked. Measured with Dy alone, in other stacks: about −0.25 V from a 1 nm cap, of which an unknown share reached the interface (Van Elshocht et al., Journal of Vacuum Science and Technology B 27, 209, 2009). Measured with Gd alone, in other stacks: about −0.35 V from a cap of unknown dose, though +0.11 V without the gate's silicon overlayer (Caraveo-Frescas et al., Applied Physics Letters, 2012).", "limits": "There is no silicon channel, gate metal or fixed charge, and the layer was put at the interface by hand. The potentials have no explicit long-range electrostatics. PET-MAD's energies favour large dipoles more than r²SCAN's do, so it probably exaggerates differences between layers. The slab's free faces can set its gap. The melt's height is fixed by an assumed volume for each oxide, which the added thickness mostly repeats.", "note": "This is one small glass. Its step scatters from glass to glass by 0.6 to 1.2 V, depending on the layer, so only the mean of many is a prediction. A state's shares are of its weight inside VASP's PAW spheres, and another division would give other shares.", "caution": "Some of these results are doubtful; see the notes after them.", "zero_of_the_shifts": "The blank only adds HfO₂ to HfO₂, which should shift nothing, yet its vacuum step lies 0.26 ± 0.05 V from that of the stack with no layer, for an unknown cause. So the zero of these shifts is unsure by about that much, and those from the blank were mostly more negative than the measured ones.", "threshold_shift_of_all_cells_V": {"mean": -0.397, "standard_error": 0.07, "cells": 128, "mean_from_the_stack_with_no_layer": -0.133}, "r2SCAN": {"vacuum_step_hafnia_less_silica_eV": -0.464, "slab_gap_eV": 4.159, "highest_filled_state_shares": {"O": 0.88, "Si": 0.0, "Hf": 0.03, "Gd": 0.04, "Dy": 0.05}, "lowest_empty_state_shares": {"O": 0.14, "Si": 0.0, "Hf": 0.86, "Gd": 0.0, "Dy": 0.0}, "threshold_shift_V": -0.919, "largest_force_left_eV_per_angstrom": 0.122, "dopants": {"Dy": {"effective_coordination_number": 5.46, "oxygen_bond_angstrom": 2.239, "share_of_its_oxygens_on_Si": 0.42, "share_of_its_oxygens_on_Hf": 0.47}, "Gd": {"effective_coordination_number": 5.56, "oxygen_bond_angstrom": 2.305, "share_of_its_oxygens_on_Si": 0.26, "share_of_its_oxygens_on_Hf": 0.63}}, "Si_O_Si_bridges": 44, "oxygens_on_one_Si": 8, "O_O_bonds": 0}, "structure_from_the_learned_potentials": {"cell_angstrom": [10.5, 10.5, 29.0], "elements": "O O O O O O O O Si O Si O O O Si O Si O O Si O Si O O Si Si Si O O O Si O O O Si O Si O O O Si O O O O O O O O Si Si Si Si O Si O O O O Si O O Si O Si O Si O O O Si Si Hf O O Hf Hf O O O O Hf O O O O O Hf O Hf O O O O Hf O O Hf O Hf O Hf O O O O O O Hf O O O O Hf Hf Hf O Hf O O Hf O O O Hf O Hf O O O Hf Hf O O Hf O Hf O O O Hf O Hf O Gd O O Dy O O O Gd Dy O Gd O Dy O O O O Gd Dy O", "tags": "00101010110110110010100000011110010101010110100010100010111100111010101121212222121221211112112121121212221122221211212211212212212211211112121111111111111111111111", "positions_angstrom": [[5.346, 7.885, 5.596], [6.791, 5.822, 5.997], [5.387, 1.329, 12.061], [0.037, 2.566, 6.812], [6.28, 6.232, 12.095], [3.437, 4.273, 8.231], [6.891, 4.396, 15.045], [1.665, 0.792, 5.844], [3.429, 8.758, 11.102], [7.416, 1.992, 10.456], [1.586, 2.216, 6.606], [7.261, 5.005, 9.988], [10.056, 8.489, 10.653], [2.336, 8.826, 7.342], [8.063, 0.754, 9.584], [2.011, 3.6, 10.248], [7.77, 0.373, 6.445], [4.191, 5.452, 5.972], [6.31, 3.702, 12.129], [1.474, 7.513, 7.819], [1.004, 2.458, 18.035], [8.383, 5.905, 6.266], [7.542, 0.557, 8.04], [5.347, 9.317, 7.792], [9.937, 8.491, 6.056], [5.214, 8.133, 8.907], [2.143, 9.734, 5.981], [9.228, 7.714, 15.748], [3.544, 10.339, 10.98], [3.776, 8.191, 9.639], [9.521, 9.985, 10.973], [5.153, 6.782, 7.992], [8.458, 3.424, 8.131], [2.996, 4.384, 12.802], [2.932, 2.97, 9.046], [2.656, 1.915, 12.137], [5.375, 6.476, 6.395], [6.818, 8.539, 13.09], [8.534, 5.994, 7.891], [1.989, 8.301, 11.623], [9.028, 3.075, 6.633], [7.884, 10.005, 10.674], [9.839, 4.691, 9.942], [8.937, 9.77, 6.146], [0.455, 6.204, 11.717], [9.098, 7.178, 5.519], [3.725, 9.862, 5.54], [1.899, 6.135, 7.039], [9.718, 0.634, 9.748], [8.52, 4.809, 9.002], [6.151, 7.865, 11.813], [2.922, 4.879, 6.8], [5.168, 9.394, 6.164], [10.449, 7.977, 7.51], [4.621, 0.835, 15.283], [0.84, 8.941, 5.277], [6.266, 8.052, 10.167], [0.456, 3.589, 12.263], [4.93, 2.326, 14.783], [2.115, 3.452, 11.886], [6.382, 10.398, 5.731], [2.355, 1.893, 7.992], [0.824, 7.513, 10.828], [4.09, 2.184, 9.903], [6.826, 2.112, 11.999], [8.192, 1.866, 5.937], [3.951, 1.339, 11.298], [2.261, 3.598, 6.008], [1.408, 7.106, 9.381], [8.988, 4.465, 5.782], [10.117, 4.836, 11.535], [7.155, 4.983, 11.598], [3.773, 2.549, 23.298], [9.154, 7.846, 19.558], [2.484, 4.302, 23.668], [5.148, 4.469, 18.136], [1.107, 4.301, 22.198], [10.485, 9.552, 21.901], [7.765, 6.045, 21.707], [7.76, 9.546, 21.707], [3.693, 1.114, 19.53], [3.77, 9.549, 23.298], [8.897, 0.969, 15.596], [5.238, 6.05, 21.9], [4.924, 7.8, 23.719], [4.368, 9.274, 19.03], [2.511, 9.55, 21.715], [10.462, 4.288, 17.909], [6.19, 2.516, 17.904], [7.848, 2.638, 19.436], [0.902, 0.629, 15.615], [7.729, 7.798, 23.659], [6.557, 0.815, 20.036], [1.525, 7.955, 15.882], [1.107, 7.802, 22.2], [9.057, 4.234, 19.64], [2.479, 0.8, 23.67], [5.459, 7.851, 17.921], [1.436, 9.837, 17.931], [3.775, 6.049, 23.296], [3.637, 3.999, 19.337], [6.358, 4.301, 22.193], [9.034, 0.948, 19.313], [10.17, 7.802, 23.723], [4.926, 4.3, 23.72], [2.481, 7.802, 23.671], [4.24, 6.384, 18.682], [1.23, 4.32, 20.057], [9.018, 9.549, 23.291], [2.515, 6.053, 21.714], [10.488, 2.552, 21.902], [5.234, 9.552, 21.903], [1.434, 5.902, 17.956], [9.02, 2.551, 23.291], [2.357, 9.717, 16.118], [10.129, 1.011, 17.341], [4.921, 0.801, 23.722], [2.246, 2.511, 19.629], [7.728, 0.802, 23.656], [10.168, 0.801, 23.72], [2.513, 9.704, 19.642], [6.471, 7.692, 16.021], [7.731, 4.303, 23.668], [6.614, 7.775, 19.923], [6.351, 0.802, 22.19], [7.762, 2.559, 21.708], [8.098, 9.567, 19.5], [10.49, 6.053, 21.907], [10.172, 4.299, 23.722], [9.202, 5.934, 17.821], [1.105, 0.801, 22.198], [9.02, 6.049, 23.294], [4.048, 8.494, 16.593], [6.642, 5.934, 17.907], [6.354, 7.801, 22.19], [4.541, 8.185, 12.135], [2.548, 5.916, 19.61], [8.908, 2.797, 17.454], [1.718, 7.811, 19.979], [2.513, 2.548, 21.716], [7.977, 6.072, 19.547], [5.235, 2.552, 21.902], [5.255, 0.6, 18.451], [6.508, 4.31, 19.988], [2.25, 5.837, 15.817], [7.866, 1.892, 13.217], [6.123, 0.207, 15.431], [7.972, 6.026, 15.995], [3.936, 0.792, 16.788], [0.367, 4.559, 15.984], [10.058, 10.482, 12.392], [10.149, 1.447, 13.845], [4.815, 4.474, 14.155], [8.657, 4.943, 12.251], [10.486, 7.809, 17.592], [3.934, 6.415, 14.491], [4.919, 8.274, 14.521], [3.659, 10.266, 14.491], [4.111, 4.554, 16.457], [1.274, 0.765, 20.173], [6.711, 9.624, 17.946], [7.931, 9.387, 15.801], [7.154, 2.356, 15.609], [9.256, 9.674, 17.606]]}, "structure_after_r2SCAN": {"cell_angstrom": [10.5, 10.5, 29.0], "elements": "O O O O O O O O Si O Si O O O Si O Si O O Si O Si O O Si Si Si O O O Si O O O Si O Si O O O Si O O O O O O O O Si Si Si Si O Si O O O O Si O O Si O Si O Si O O O Si Si Hf O O Hf Hf O O O O Hf O O O O O Hf O Hf O O O O Hf O O Hf O Hf O Hf O O O O O O Hf O O O O Hf Hf Hf O Hf O O Hf O O O Hf O Hf O O O Hf Hf O O Hf O Hf O O O Hf O Hf O Gd O O Dy O O O Gd Dy O Gd O Dy O O O O Gd Dy O", "tags": "00101010110110110010100000011110010101010110100010100010111100111010101121212222121221211112112121121212221122221211212211212212212211211112121111111111111111111111", "positions_angstrom": [[5.346, 7.885, 5.596], [6.791, 5.822, 5.997], [5.32, 1.262, 11.945], [0.037, 2.566, 6.812], [6.218, 6.312, 12.019], [3.437, 4.273, 8.231], [6.752, 4.521, 14.729], [1.665, 0.792, 5.844], [3.4, 8.826, 11.057], [7.301, 2.037, 10.335], [1.586, 2.216, 6.606], [7.226, 5.037, 9.928], [10.115, 8.599, 10.606], [2.336, 8.826, 7.342], [8.037, 0.8, 9.566], [1.985, 3.637, 10.21], [7.77, 0.373, 6.445], [4.191, 5.452, 5.972], [6.121, 3.75, 11.943], [1.474, 7.513, 7.819], [0.767, 2.626, 17.565], [8.383, 5.905, 6.266], [7.542, 0.557, 8.04], [5.347, 9.317, 7.792], [9.937, 8.491, 6.056], [5.214, 8.133, 8.907], [2.143, 9.734, 5.981], [9.16, 7.8, 15.262], [3.306, 10.403, 10.902], [3.776, 8.217, 9.62], [9.496, 10.052, 10.968], [5.153, 6.782, 7.992], [8.458, 3.424, 8.131], [2.686, 4.551, 12.838], [2.932, 2.97, 9.046], [2.629, 2.041, 12.119], [5.375, 6.476, 6.395], [6.962, 8.614, 12.955], [8.534, 5.994, 7.891], [2.036, 8.232, 11.641], [9.028, 3.075, 6.633], [7.865, 10.039, 10.634], [9.827, 4.74, 9.932], [8.937, 9.77, 6.146], [0.327, 6.284, 11.729], [9.098, 7.178, 5.519], [3.725, 9.862, 5.54], [1.899, 6.135, 7.039], [9.688, 0.738, 9.774], [8.52, 4.809, 9.002], [6.217, 7.951, 11.719], [2.922, 4.879, 6.8], [5.168, 9.394, 6.164], [10.449, 7.977, 7.51], [4.46, 0.991, 14.864], [0.84, 8.941, 5.277], [6.333, 8.062, 10.081], [0.337, 3.621, 12.164], [4.78, 2.483, 14.391], [2.009, 3.534, 11.843], [6.382, 10.398, 5.731], [2.355, 1.893, 7.992], [0.815, 7.551, 10.828], [4.078, 2.202, 9.893], [6.678, 2.172, 11.856], [8.192, 1.866, 5.937], [3.852, 1.354, 11.269], [2.261, 3.598, 6.008], [1.399, 7.113, 9.386], [8.988, 4.465, 5.782], [10.011, 4.909, 11.528], [7.04, 5.02, 11.527], [3.504, 2.724, 22.779], [8.878, 7.997, 19.121], [2.215, 4.477, 23.149], [4.924, 4.648, 17.721], [0.838, 4.476, 21.679], [10.216, 9.726, 21.382], [7.496, 6.219, 21.188], [7.49, 9.721, 21.188], [3.422, 1.274, 19.034], [3.501, 9.724, 22.78], [8.753, 1.139, 15.312], [4.969, 6.225, 21.381], [4.655, 7.974, 23.2], [4.146, 9.443, 18.64], [2.242, 9.724, 21.196], [10.207, 4.423, 17.453], [5.942, 2.684, 17.466], [7.585, 2.803, 18.986], [0.751, 0.812, 15.258], [7.46, 7.972, 23.14], [6.305, 1.023, 19.565], [1.383, 8.122, 15.383], [0.838, 7.977, 21.681], [8.79, 4.405, 19.199], [2.21, 0.974, 23.15], [5.277, 8.023, 17.556], [1.227, 9.998, 17.456], [3.506, 6.224, 22.777], [3.38, 4.174, 18.861], [6.09, 4.475, 21.674], [8.783, 1.098, 18.874], [9.901, 7.976, 23.204], [4.657, 4.474, 23.201], [2.212, 7.977, 23.152], [4.022, 6.543, 18.237], [0.968, 4.494, 19.541], [8.749, 9.724, 22.772], [2.246, 6.228, 21.195], [10.219, 2.726, 21.383], [4.965, 9.726, 21.384], [1.248, 5.979, 17.39], [8.751, 2.725, 22.772], [2.171, 9.883, 15.66], [9.913, 1.114, 17.018], [4.652, 0.975, 23.203], [2.013, 2.682, 19.141], [7.459, 0.977, 23.137], [9.899, 0.975, 23.201], [2.284, 9.884, 19.161], [6.375, 7.884, 15.705], [7.462, 4.477, 23.15], [6.353, 7.934, 19.45], [6.082, 0.976, 21.671], [7.493, 2.733, 21.188], [7.854, 9.728, 19.018], [10.222, 6.227, 21.388], [9.904, 4.473, 23.203], [9.017, 6.1, 17.413], [0.836, 0.976, 21.679], [8.751, 6.223, 22.774], [3.865, 8.715, 16.245], [6.434, 6.073, 17.473], [6.085, 7.976, 21.671], [4.648, 8.427, 12.003], [2.298, 6.069, 19.085], [8.652, 2.954, 17.086], [1.451, 7.965, 19.413], [2.244, 2.722, 21.197], [7.755, 6.227, 19.086], [4.966, 2.726, 21.383], [5.016, 0.745, 18.009], [6.24, 4.462, 19.511], [1.963, 5.956, 15.194], [7.74, 2.003, 13.037], [5.948, 0.337, 15.026], [7.831, 6.178, 15.598], [3.733, 0.956, 16.344], [-0.035, 4.628, 15.493], [9.948, 10.517, 12.416], [10.064, 1.738, 13.65], [4.698, 4.662, 13.955], [8.535, 4.966, 12.202], [10.343, 7.966, 17.193], [3.842, 6.629, 14.157], [4.803, 8.461, 14.314], [3.499, 10.419, 14.059], [3.884, 4.699, 16.037], [1.012, 0.94, 19.657], [6.454, 9.821, 17.55], [7.886, 9.502, 15.086], [6.995, 2.492, 15.34], [9.032, 9.788, 17.166]]}, "notes_on_the_results": {"known_limit": "Where our DFT code holds a lanthanide's 4f shell in the core, it uses pslibrary's PAW files with an added f projector. That projector was set by agreement with VASP, so a repeat in VASP isn't wholly independent. "}, "run_times": ["melt and quench of 2 cells with the learned potential PET-MAD, 64 runs (164 atoms): 2,118 to 5,476 s each on 4 vCPUs (AMD EPYC, Intel Xeon).", "r²SCAN relaxation in VASP, 128 runs (164 atoms): 1,031 to 5,583 s each on 16 vCPUs (AMD EPYC, Intel Xeon).", "HSE06 single point in VASP, 4 runs (164 atoms): 1,487 to 2,239 s each on 16 vCPUs (AMD EPYC)."]}